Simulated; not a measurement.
{"formula": "CrAu3", "space_group": "Pmmn", "property": "altermagnetism and spin splitting", "method": {"name": "r²SCAN", "program": "dft", "known_error": "Its classing of a given order agreed with a second analysis for all 137 antiferromagnets in our tests, so it is as sure as the calculated order and structure."}, "notes": ["In the calculated order, spins are opposed in half of the Cr–Cr pairs at 4.09 Å and in all at 4.80 Å. The real crystal's pattern can be another.", "The values leave out spin–orbit coupling.", "The remaining notes are on the crystal's structure and ground state.", "r²SCAN puts the magnetic metals Cr, Fe and Co too low in energy beside many of their compounds, so one that has been made can seem unstable, most of all where that element is among its competing phases.", "r²SCAN can give a metal moments that are too large, or that the real one lacks, and can choose the wrong order."], "caution": "The crystal's structure or ground state is in some doubt; see the notes after the results.", "structure": {"origin_choice": 2, "cell": {"a": 4.799, "b": 5.731, "c": 4.95}, "sites": [["Cr", "2a", 0.25, 0.25, 0.1674], ["Au", "2b", 0.25, 0.75, 0.1609], ["Au", "4e", 0.25, 0.4995, 0.6687]], "relaxed_in": "r²SCAN", "starting_structure": "a calculated one from the Alexandria database"}, "values": {"is_altermagnet": false, "largest_spin_moment_within_a_sphere_μB": 3.81}, "ground_state": {"method": "r²SCAN", "program": "dft", "energy_above_hull_meV_per_atom": 6, "magnetic_order": "antiferromagnetic"}, "notes_on_the_results": {"notes": ["It isn't an altermagnet, since a translation takes one spin's atoms to the other's, which makes the two spins' bands the same at every k-point. None of the orders that were searched is one.", "The remaining notes are on the crystal's structure and ground state.", "In its magnetic order, a distortion shifts atoms by up to 0.01 Å, which is averaged out in the structure that is given."]}}